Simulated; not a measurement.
{"step": "H in the O vacancy → the vacancy + H on a nearby anion, in a cell of charge +1", "site": "a vacancy of O", "place": "5.6 Å into the amorphous ZrO₂ from interface 1, amorphous ZrO₂ under amorphous SiO₂", "stack": "amorphous ZrO₂ on amorphous SiO₂", "series": ["the step H in the O vacancy → the vacancy + H on a nearby anion, in a cell of charge +1, at the O vacancy of amorphous ZrO₂ in a stack of amorphous ZrO₂ on amorphous SiO₂, by its depth at interface 1, amorphous ZrO₂ under amorphous SiO₂", "H in the O vacancy → the vacancy + H on a nearby anion, in a cell of charge +1, at the vacancy that O189 leaves in a stack of amorphous HfO₂ on amorphous SiO₂, and in stacks of the same bonding, by the share of Zr among Hf and Zr"], "model": "The clean cell has 225 atoms and is 11.0 × 11.0 Å in the plane. It repeats 12 Å of amorphous ZrO₂ and 12 Å of amorphous SiO₂, with no vacuum. The periodic stack has 12 Å of amorphous ZrO₂ and 12 Å of amorphous SiO₂, with two abrupt interfaces and no hydrogen. Both glasses were melted and quenched together, with walls to keep their cations from mixing, on the learned potential NEP89, and then annealed on the learned potential PET-MAD, while a restraint kept the layers from polarising along the normal. This one was chosen from 12 that r²SCAN relaxed, by their energies, gaps, built-in fields and odd coordinations. It was made with Hf, of which Zr then replaced all. r²SCAN aged it by keeping whichever of 483 local disturbances lowered it, and relaxed its atoms and its period at a fixed area. It is one model of many possible local structures.", "method": "Plane-wave PAW DFT in our DFT code, with waves that fade out about a cutoff of 510 eV and end at 561, the one k-point (¼, ¼, ¼) and 0.01 eV of Gaussian smearing. A model of springs sketched routes for this step, with its possible partners and the sides from which they meet. A learned potential followed those, and proposed 4 routes. The meta-GGA r²SCAN took a single point at each one's top, and relaxed the ends of each, with all atoms free in a fixed lattice. It ran a climbing-image nudged elastic band of five inner images on 2 of them, and the one with about the lowest top is given, with a preference for the named bonds and for low ends. The screened hybrid HSE06 then relaxed that route's ends and band again. The values in the double range-separated hybrid HISS are single points on HSE06's structures. A charge's periodic images are removed by this study's own solution of Komsa and Pasquarello's model for layered dielectrics. A band edge is the bulk's in the same functional, lined up by the potential in its layer. Every functional's start, top and end were solved with a search for lower electronic states. This is one step at one site of one model, and another mechanism can be lower. The energies have no vibrations, tunnelling or temperature.", "known_errors": "Against 10 measured activation energies of H₂'s reaction with dangling bonds and of the H's loss, with zero-point terms, HSE06 was 0.35 eV off on average (16% of their size). That missed our marks, but beat predicting no change between like cases. The others' mean misses were: HISS 0.36 eV (17%), r²SCAN 0.39 eV (18%). At the Si and Ge of a channel, its barriers counted from H₂ in the gas were on average 0.33 eV too low (21%), and its energies to free an H atom 0.48 eV too high (18%). Some of the measured barriers count from H₂ dissolved in the oxide, which could move that first error by 0.1 eV (6%) either way. Those are all in Si, SiGe, SiC or SiO₂, and no other material's, passivant's or step's energy was checked. In 162 cases drawn at random, a wider search from another seed found a top over 0.1 eV lower in r²SCAN for 11, by up to 1.05 eV (65% of its barrier). In 124 cases, VASP's r²SCAN barrier on the same structures differed by 0.01 eV on average (0.9%).", "notes": ["In r²SCAN another route's end, with the products placed otherwise, lies 0.24 eV under this one's, so the barrier from there is that much higher."], "conventions": "The reaction energy is the end's less the start's. Each is this route's own local minimum, with the reactants or the products side by side, and their lowest form can lie well under it. Atoms keep their numbers in the clean stack, but for added ones and the site's own H, which follow those, and z runs across the layers. Each near atom is given in one periodic image, so a bond may cross the cell's edge. An IAO charge is an atom's charge in our DFT code's intrinsic atomic orbitals. This thin cell's gap is wider than the bulk's, so it can hold a carrier on atoms that it would leave in a thick layer.", "bonds_in_HSE06": {"broken": ["Zr7–H226", "Zr37–H226"], "formed": ["O224–H226"]}, "barrier_eV": {"HSE06": 2.66, "HISS": 2.89, "r²SCAN": 2.62}, "reverse_barrier_eV": {"HSE06": 0.17, "HISS": 0.26, "r²SCAN": 0.1}, "reaction_energy_eV": {"HSE06": 2.48, "HISS": 2.63, "r²SCAN": 2.51}, "agreement_of_the_functionals": {"spread_of_the_barrier": "0.27 eV, or 10% of HSE06's barrier", "all_give_the_reaction_energy_one_sign": true}, "paths": {"HSE06": {"distance_along_it_angstrom": [0.0, 0.38, 0.78, 1.26, 1.65, 2.05, 2.51], "uncorrected_energy_eV": [0.0, 0.09, 0.59, 1.79, 2.66, 2.53, 2.49], "lengths_angstrom": {"Zr7–H226": [2.06, 2.05, 2.03, 2.01, 2.07, 2.31, 2.56], "Zr37–H226": [2.04, 2.16, 2.48, 2.84, 3.09, 3.37, 3.66], "O224–H226": [2.65, 2.47, 2.16, 1.67, 1.18, 1.0, 0.97]}}, "r²SCAN": {"distance_along_it_angstrom": [0.0, 0.42, 0.87, 1.3, 1.72, 2.15, 2.54], "uncorrected_energy_eV": [0.0, 0.09, 0.66, 1.76, 2.62, 2.54, 2.52], "lengths_angstrom": {"Zr7–H226": [2.07, 2.07, 2.04, 2.03, 2.1, 2.36, 2.58], "Zr37–H226": [2.05, 2.17, 2.53, 2.85, 3.12, 3.41, 3.66], "O224–H226": [2.66, 2.49, 2.13, 1.68, 1.17, 1.0, 0.97]}}}, "hydrogen's_vibrations_in_r²SCAN": {"moving_atoms_with_all_others_held": ["H226"], "harmonic_modes_per_cm": {"start": [841, 1093, 1332], "top": ["931i", 903, 1482], "end": [428, 763, 3503]}, "zero_point_energy_to_add_eV": {"barrier": {"H": -0.055, "D": -0.039}, "reverse_barrier": {"H": -0.143, "D": -0.101}, "reaction_energy": {"H": 0.089, "D": 0.063}}}, "rates": {"about": "Estimates as (kT/h) exp(−barrier/kT), with any zero-point term above, and with no entropy or tunnelling. They are for atoms that already lie as at that end, so the supply of a reactant isn't in them. A barrier under 0.15 eV has none, nor has a path with no top between its ends, or an end that is held or that lies over a dip. The isotope ratio is from the harmonic partition functions of the modes above. An error of 0.1 eV is a factor of 18 at 125 °C, and of 6 at 400 °C.", "forward at 125 °C": {"log10_per_second": {"HSE06": -20.1, "HISS": -23.0, "r²SCAN": -19.5}, "spread_in_decades": 3.5, "rate_over_that_with_D_for_every_moving_H": 1.7}, "forward at 400 °C": {"log10_per_second": {"HSE06": -6.4, "HISS": -8.1, "r²SCAN": -6.1}, "spread_in_decades": 2.0, "rate_over_that_with_D_for_every_moving_H": 1.5}}, "electrons_in_HSE06": {"gap of amorphous ZrO₂, eV": 5.06, "start": {"iao_charges": {"H226": -0.31, "Zr37": 1.53, "Zr33": 1.58, "Zr7": 1.45, "O224": -0.81}, "localised orbitals over the valence edge of amorphous ZrO₂": [{"eV": -0.23, "spin": "both", "filling": 1.0, "largest_shares": {"H226": 0.24, "O107": 0.13, "O184": 0.05, "O80": 0.04}}, {"eV": 5.16, "spin": "both", "filling": 0.0, "largest_shares": {"Zr6": 0.11, "Zr33": 0.11, "Zr7": 0.05, "Zr34": 0.05}}]}, "top": {"iao_charges": {"H226": 0.15, "Zr37": 1.41, "Zr33": 1.48, "Zr7": 1.25, "O224": -0.83}, "localised orbitals over the valence edge of amorphous ZrO₂": [{"eV": 2.85, "spin": "both", "filling": 1.0, "largest_shares": {"H226": 0.28, "Zr37": 0.16, "Zr7": 0.14, "O224": 0.09}}, {"eV": 5.1, "spin": "both", "filling": 0.0, "largest_shares": {"Zr33": 0.11, "Zr6": 0.07, "Zr38": 0.04, "Zr7": 0.04}}]}, "end": {"iao_charges": {"H226": 0.38, "Zr37": 1.28, "Zr33": 1.46, "Zr7": 1.22, "O224": -0.81}, "localised orbitals over the valence edge of amorphous ZrO₂": [{"eV": 3.45, "spin": "both", "filling": 1.0, "largest_shares": {"Zr37": 0.28, "Zr7": 0.23, "Zr33": 0.1, "H226": 0.09}}]}}, "ends_in_HSE06": {"start": [{"atom": "H226", "bonds_angstrom": {"Zr37": 2.042, "Zr7": 2.057}, "bond_angles_degrees": [98.7]}, {"atom": "Zr37", "bonds_angstrom": {"O218": 1.969, "O73": 2.033, "H226": 2.042, "O181": 2.081, "O202": 2.117, "O63": 2.186, "O184": 2.678}}, {"atom": "Zr33", "bonds_angstrom": {"O107": 2.028, "O219": 2.096, "O195": 2.117, "O106": 2.128, "O77": 2.153, "O215": 2.163}}, {"atom": "Zr7", "bonds_angstrom": {"O202": 2.013, "O219": 2.033, "O224": 2.048, "H226": 2.057, "O108": 2.099, "O211": 2.266, "O184": 2.358}}, {"atom": "O224", "bonds_angstrom": {"Zr7": 2.048, "Zr1": 2.078, "Zr35": 2.153}, "bond_angles_degrees": [96.3, 96.7, 138.2]}], "end": [{"atom": "H226", "bonds_angstrom": {"O224": 0.968}}, {"atom": "Zr37", "bonds_angstrom": {"O218": 2.009, "O73": 2.044, "O181": 2.08, "O202": 2.187, "O63": 2.235, "O184": 2.728}}, {"atom": "Zr33", "bonds_angstrom": {"O107": 2.027, "O219": 2.079, "O106": 2.136, "O77": 2.175, "O195": 2.201, "O215": 2.205}}, {"atom": "Zr7", "bonds_angstrom": {"O202": 1.97, "O219": 2.015, "O108": 2.135, "O224": 2.232, "O211": 2.275, "O184": 2.377}}, {"atom": "O224", "bonds_angstrom": {"H226": 0.968, "Zr7": 2.232, "Zr1": 2.249, "Zr35": 2.333}, "bond_angles_degrees": [90.2, 91.0, 98.8, 115.4, 130.4, 133.4]}]}, "near_atoms_in_HSE06_angstrom": {"start": {"H226": [-1.0, 0.41, -0.84], "O224": [1.36, 0.24, 0.36], "Zr7": [0.82, 1.19, -1.38], "O184": [0.77, -1.03, -2.17], "O219": [-0.18, 2.6, -0.31], "Zr33": [-1.7, 2.03, 1.01], "Zr1": [1.67, 0.72, 2.35], "Zr37": [-1.68, -0.1, -2.69], "O215": [0.04, 2.1, 2.29], "O77": [-2.33, 0.37, 2.24], "Zr35": [3.43, -0.06, -0.15], "Zr9": [1.39, -2.84, -1.21], "O202": [-0.28, 1.44, -3.04], "O163": [-0.37, -3.37, -0.33], "O47": [0.65, -0.82, 3.28], "O108": [2.89, 1.02, -1.72], "O181": [-2.21, -1.95, -1.9], "O119": [-3.32, -1.36, 0.51], "O160": [3.02, -2.09, -0.29], "O107": [-3.4, 1.42, 0.09], "O79": [3.52, 1.32, 1.32], "O43": [3.0, -1.19, 2.18], "O211": [1.55, 3.17, -2.21], "O73": [-3.66, 0.02, -2.26], "Zr17": [0.6, 4.46, -0.81]}, "top, those over 0.1 Å from the start": {"H226": [0.0, 0.0, 0.0], "O224": [1.12, 0.09, 0.37], "O79": [3.31, 1.36, 1.24]}, "end, those over 0.1 Å from the start": {"H226": [0.37, -0.54, 0.36], "O224": [1.12, 0.08, 0.41], "Zr7": [0.73, 1.23, -1.46], "Zr1": [1.64, 0.79, 2.48], "O202": [-0.28, 1.5, -3.13], "O107": [-3.47, 1.43, 0.15], "O79": [3.24, 1.38, 1.25]}}, "other_routes_in_r²SCAN": ["Its top lies 0.05 eV over the given one's.", "Its end relaxed to the start's bonds, or most of the way."], "run_times": ["r²SCAN relaxation in our DFT code (225 atoms): 62 s on 16 vCPUs (AMD EPYC).", "r²SCAN single point with a search for lower states in our DFT code, 3 runs (225 atoms): 164 to 971 s each on 16 vCPUs (AMD EPYC, Intel Xeon).", "sketches of the reaction's routes from a model of springs: 4 s on 2 vCPUs (AMD EPYC).", "searches for saddles and their ends with a learned potential, and not DFT (225 atoms): 32 s on one shared H100.", "r²SCAN single point in our DFT code, 4 runs (225 atoms): 35 to 89 s each on 16 vCPUs (AMD EPYC, AMD EPYC 9R45, Intel Xeon).", "r²SCAN relaxation of a reaction's end in our DFT code, 8 runs (225 atoms): 109 to 498 s each on 16 vCPUs (AMD EPYC, Intel Xeon, Intel Xeon 6975P-C).", "r²SCAN elastic band in our DFT code, 2 runs (225 atoms): 975 to 1,297 s each on 16 vCPUs (Intel Xeon).", "r²SCAN single point with a search for lower states in our DFT code (225 atoms): 23 s on one H100.", "HSE06 relaxation in our DFT code (225 atoms): 460 s on 16 vCPUs (AMD EPYC).", "HSE06 single point with a search for lower states in our DFT code (225 atoms): 636 s on 32 vCPUs (AMD EPYC).", "HSE06 relaxation of a reaction's end in our DFT code (225 atoms): 994 s on 16 vCPUs (Intel Xeon).", "HSE06 relaxation of a reaction's end in our DFT code (225 atoms): 18 s on one H100.", "HSE06 elastic band in our DFT code (225 atoms): 95 s on one H100.", "HSE06 single point with a search for lower states in our DFT code, 3 runs (225 atoms): 42 to 57 s each on one H100.", "HISS single point with a search for lower states in our DFT code, 3 runs (225 atoms): 71 to 94 s each on one H100.", "HISS single point with a search for lower states in our DFT code (225 atoms): 663 s on 32 vCPUs (AMD EPYC).", "r²SCAN displacements of hydrogen in our DFT code, 3 runs (225 atoms): 133 to 427 s each on 16 vCPUs (AMD EPYC, Intel Xeon)."]}